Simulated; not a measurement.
{"formula": "Cd4Se3S", "space_group": "Pmn2_1", "property": "self-trapping of a carrier as a small polaron", "of": {"carrier": "hole"}, "method": {"name": "r²SCAN+rVV10 supercell at one k-point, searched from several distortions in PBEsol, with the carrier's self-interaction avoided by taking its energy from an orbital of the distorted, neutral cell and its forces from a run with a twentieth of it", "program": "VASP 6.6.1, with our DFT code for the permittivities", "known_error": "In 34 cases in oxides and halides, of which only three were free holes, it agreed with measurement on whether a carrier traps itself."}, "notes": ["Only a few of the crystal's bonds and sites were distorted, so a trap elsewhere isn't ruled out.", "The remaining notes are on the crystal's structure and ground state.", "The gap in r²SCAN+rVV10 is typically 20 to 30% too narrow, by our tests."], "structure": {"cell": {"a": 8.544, "b": 7.399, "c": 6.966}, "sites": [["Cd", "2a", 0, 0.1551, 0], ["Cd", "2a", 0, 0.83, 0.4846], ["Cd", "4b", 0.2437, 0.6707, 0.0009], ["Se", "2a", 0, 0.1633, 0.6203], ["Se", "4b", 0.2491, 0.3324, 0.1211], ["S", "2a", 0, 0.8316, 0.1202]], "relaxed_in": "r²SCAN+rVV10", "starting_structure": "a calculated one from the Alexandria database"}, "values": {"trapping_energy_eV": 0.0}, "ground_state": {"method": "r²SCAN+rVV10", "program": "our DFT code", "energy_above_hull_meV_per_atom": 2, "magnetic_order": "none"}, "notes_on_the_results": {"notes": ["The supercell has 48 atoms, and its images lie 10.2 Å apart. In that cell, at one mean-value k-point, away from Γ, VASP relaxed five starting distortions with PBEsol, in which none bound the hole, and then the likeliest of them with r²SCAN+rVV10. In r²SCAN+rVV10, at that k-point, the undistorted cell's highest filled orbital is 64% on Se, 20% on Cd and 15% on S, counting only what lies within spheres about the atoms.", "No self-trapped hole was found. From the likeliest starting structure it spread too far to count as localised in both functionals, even when the forces that it exerts on the atoms were artificially increased. So the trapping energy is given as 0. A large polaron, wider than the cell, isn't ruled out.", "A starting distortion around a single atom was calculated for Se, Cd and S. A lower state may have been missed, since the starting structures covered one of the three sites of Cd. The valence-band top is mixed with Cd's 4d levels, which r²SCAN+rVV10 puts too high. That favours a free hole, so a hole that would trap itself may have been missed."]}, "run_times": {"this_property": ["Our DFT code, r²SCAN single point, 2 runs (16 atoms): 14 s (24 k-points) and 53 s (96 k-points) on 4 vCPUs (AMD EPYC).", "Our DFT code, r²SCAN single point with band energies (16 atoms, 24 k-points, bands at 54 k-points): 22 s on 16 vCPUs (AMD EPYC).", "Our DFT code, r²SCAN single point with band energies (16 atoms, 24 k-points, bands at 4 k-points): 22 s on 4 vCPUs (AMD EPYC).", "Our DFT code, r²SCAN DFPT Γ-point phonons, permittivity and Born charges with their ground state (16 atoms, 54 k-points, 250-point k-mesh for the density and further k-points of its own for the field's response): 6.5 min on 16 vCPUs (AMD EPYC).", "pydefect, finite-size charge corrections: 2 s on 4 vCPUs (AMD EPYC)."]}}